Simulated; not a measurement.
{"formula": "Er3GaS6", "space_group": "Cmc2_1", "property": "relaxed structure and formation energy", "method": {"name": "r²SCAN", "program": "our DFT code", "known_error": "On compounds of trivalent lanthanides with 4f in the core in our tests, it missed measured volumes by 1.5% and five formation enthalpies by 0.1 eV per atom on average. Its competing phases and elements may have used any of our builds. Put on one zero, their energies agreed within 0.13 meV per atom in nine of ten, but about one magnetic run in fifty ended in another state."}, "notes": ["A learned potential took the relaxation's first steps, and DFT finished it. No distortion of lower symmetry was looked for, except any that an order of spins or orbitals brings, so the crystal may be unstable against one.", "The hull is built from a list of measured and predicted phases of these elements, in the same method. Most of those were relaxed by a learned potential and then loosely by DFT, which in a few left the potential's cell as it was.", "A label such as Er1 counts that element's sites, in the structure's order.", "Our list of phases has no other structure of this formula, so none was compared.", "Er is calculated as trivalent, with its 4f electrons held in the core, so their moment and levels are left out. Its PAW file is pslibrary's, regenerated with an added f projector that was set by agreement with VASP.", "Holding 4f in the core leaves false steps in formation energy from one lanthanide to the next. The energy above the hull mostly cancels these steps. A frozen 4f shell overstates the lanthanides' contraction. In our r²SCAN tests against measured cells, insulators' volumes were typically 2% too large with Pr or Nd and 1 to 2% too small with Dy to Tm, against 0.5% too large with Y, La or Lu.", "The gap in r²SCAN is usually too narrow, but the 4f levels that are left out, above all Pr's and Tb's, can really lie inside a wide gap, and make the real one narrower still."], "structure": {"cell": {"a": 10.581, "b": 13.147, "c": 6.39}, "sites": [["Er", "4a", 0, 0.0975, 0], ["Er", "8b", 0.1849, 0.4006, 0.09], ["Ga", "4a", 0, 0.2987, 0.6259], ["S", "4a", 0, 0.2826, 0.2739], ["S", "4a", 0, 0.4596, 0.7726], ["S", "8b", 0.1659, 0.232, 0.8067], ["S", "8b", 0.1628, 0.0311, 0.2936]], "relaxed_in": "r²SCAN", "before_relaxation": {"source": "a measured one from the Crystallography Open Database", "space_group": "Cmc2_1", "cell": {"a": 10.36, "b": 13.12, "c": 6.4}, "sites": [["Er", "4a", 0, 0.0983, 0], ["Er", "8b", 0.1849, 0.4, 0.0886], ["Ga", "4a", 0, 0.2985, 0.6256], ["S", "4a", 0, 0.28, 0.2736], ["S", "4a", 0, 0.457, 0.7786], ["S", "8b", 0.158, 0.232, 0.8096], ["S", "8b", 0.163, 0.031, 0.2996]]}}, "values": {"formation_energy_eV_per_atom": -2.008, "energy_above_hull_meV_per_atom": 0, "band_gap_eV": 2.5, "gap_is_direct": false, "least_direct_gap_eV": 2.53, "density_g_per_cm3": 5.71, "volume_Å3_per_atom": 22.22, "magnetic_order_without_4f_moments": "none", "dimensions_of_bonding": 3, "is_polar": true, "nearest_neighbours_Å": {"Ga–S": 2.26, "Er–S": 2.64}, "neighbours": {"Er1 and Er2": "7 S at 2.64 to 3.00 Å", "Ga": "4 S (1 at 2.26, 2 at 2.28 and 1 at 2.31 Å) [GaS₄ tetrahedron, angles 98 to 119°]", "S1 and S3": "1 Ga at 2.26 to 2.28 Å and 3 Er at 2.73 to 3.00 Å", "S2": "1 Ga at 2.31 Å and 4 Er (2 at 2.92 and 2 at 2.93 Å)", "S4": "4 Er (1 at 2.64, 2 at 2.69 and 1 at 2.75 Å)"}, "shortest_distances_of_other_pairs_Å": {"Er–Ga": 3.57, "Er–Er": 3.91}, "lowest_mixture_of_other_formulas": [{"formula": "Er2S3", "space_group": "Ia-3", "share_of_atoms": 0.75, "formation_energy_eV_per_atom": -2.407, "structure_is_by_analogy": true}, {"formula": "Ga2S3", "space_group": "Cc", "share_of_atoms": 0.25, "formation_energy_eV_per_atom": -0.813, "structure_is_from": "the Materials Project"}], "energy_above_that_mixture_meV_per_atom": 0}, "measured": ["Measured at an unlisted temperature: a = 10.360 Å, b = 13.120 Å and c = 6.400 Å (Jaulmes and Laruelle, Acta Crystallographica B 29, 352, 1973; COD 2107000). The relaxed volume is 2.2% larger. In the measured cell, the relaxed fractional coordinates put every atom within 0.09 Å of its measured place.", "Measured: band gap 3.08 eV (powder, optical absorption edge).", "Measured: density 5.83 g/cm³ (orthorhombic, X-ray density).", "Measured: volume 21.75 Å³/atom (diffraction)."], "notes_on_the_results": {"notes": ["Through its 7 S, Er1 shares edges with 8 Er and 1 Ga, and corners with 2 Er and 1 Ga. Through its 7 S, Er2 shares a face with 1 Er, edges with 5 Er and 1 Ga, and corners with 5 Er and 3 Ga. Through its 4 S, Ga shares edges with 3 Er, and corners with 7 Er.", "The formation energy is relative to hcp Er (taken without spin, though weak 5d moments would lower that metal by about 20 meV per atom in r²SCAN with 4f frozen), α-Ga and orthorhombic S₈.", "The Er₂S₃ in the mixture lies 11 meV per atom below a measured form, which is in space group P2_1/m (COD 1526828).", "The relaxed crystal is itself among the listed phases, one from the Materials Project, and the Materials Project or the COD lists a sample in its space group.", "No moments survive from a start with parallel spins.", "The band gap is indirect, from Γ to a point near k = (0.13, 0, 0.38). The least direct gap lies at the zone-boundary point k = (0, 1, 0). Here k is in the reciprocal axes of the conventional cell."]}, "run_times": {"relaxation_and_ground_state": ["The learned potential PET-OMat, first guess at the structure, which DFT may not use (20 atoms): 6 s on 4 vCPUs (AMD EPYC).", "Our DFT code, r²SCAN single point, 2 runs (20 atoms): 33 s (90 k-points) and 37 s (24 k-points, spin-polarised) on 4 vCPUs (AMD EPYC).", "Our DFT code, r²SCAN relaxation (20 atoms, 24 k-points, 5 steps): 12 s on 16 vCPUs (AMD EPYC).", "Our DFT code, r²SCAN single point with band energies (20 atoms, 24 k-points, bands at 49 k-points): 25 s on 16 vCPUs (Intel Xeon).", "Our DFT code, r²SCAN single point with band energies, 2 runs (20 atoms, 24 k-points): 19 s (bands at 15 k-points) and 26 s (bands at 10 k-points) on 4 vCPUs (AMD EPYC).", "Together these used 18 vCPU-minutes."]}}